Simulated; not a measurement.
{"material": "TeO₂ on phosphorene", "family": "stacked monolayers of unlike semiconductors", "design": {"first": "phosphorene", "second": "TeO2"}, "what": "The band offsets of one monolayer on another. The barrier for an electron is the second sheet's conduction edge less the first's, and for a hole the first's valence edge less the second's. Where a sheet's two faces are of different elements, the one named last faces the other sheet. A polar sheet's free structure may be given either way up. No sheet's stability was tested. Structures are Cartesian, in Å.", "method": "Each free sheet is relaxed in r²SCAN+rVV10 within its structure type, after a rough relaxation in PBEsol. Its band edges against the vacuum are HSE06's, with r²SCAN's shift by spin–orbit coupling. A slightly strained common cell, relaxed in r²SCAN+rVV10, adds the dipole that joining makes. It stands for a twisted or incommensurate stack, on which the spacing and binding depend. The sheets' mixing of states and screening of each other are left out, as are excitons, and an alloy is one ordered cell. All is in VASP, without spin polarisation.", "check_against_measurements": {"summary": "No barrier for electrons was scored against a measurement in this family. Five between dichalcogenides of Mo, W or Pt were missed by 0.07 eV on average (Baranowski 2017, Li 2021, Catanzaro 2023, Zhao 2024, Zhang 2025). The one that was found for another sheet, from MoS₂ into BN, is converted from two measurements for holes that disagree (Xing 2020, Huberich 2026), and the calculation is 1.3 eV under their mean. The barrier for holes failed its check, mostly through doubtful measurements that it missed by up to 2.8 eV, as from WSe₂ into SnS₂ (Zribi 2019). It was 0.4 to 0.5 eV too small into BN from three dichalcogenides (Ulstrup 2019, Sushko 2020, Magorrian 2022), and 0.4 too large from MoSe₂ into PbI₂ (Xiao 2020). From WS₂ into GaS it is 0.97 eV, against 0.58 for stoichiometric GaS and 0.92 for a sulphur-poor film (Lu 2021). The least change below is a guess from those misses. No binding energy was checked.", "properties": {"barrier for electrons": {"bar": "unchecked", "least_change_taken_as_resolved": "0.6 eV"}}, "failed": {"barrier for holes": "an error in a change of 1.12 eV, against a bar of 0.35 and 1.07 for predicting no change, mostly through three doubtful measurements among nine"}}, "first": {"name": "phosphorene", "formula": "P", "structure_type": "puckered, like black phosphorus", "edges_against_the_facing_vacuum_eV": {"r2SCAN": {"valence": -5.189, "conduction": -4.121}, "HSE06": {"valence": -5.442, "conduction": -3.887}, "HSE06_with_spin_orbit_shift": {"valence": -5.441, "conduction": -3.887}}, "edges_in_this_cell's_zone": ["0.09 Å⁻¹ from Γ", "Γ"], "gap_eV": 1.554, "least_direct_gap_eV": 1.555, "vacuum_rise_from_far_to_facing_side_eV": 0.0, "before_relaxing": {"symbols": ["P", "P", "P", "P"], "cell": [[3.2956, 0.0, 0.0], [0.0, 4.5368, 0.0], [0.0, 0.0, 16.0972]], "positions": [[0.0, 0.362944, 9.0972], [1.6478, 1.905456, 9.0972], [1.6478, 2.631344, 7.0], [0.0, -0.362944, 7.0]]}, "relaxed": {"symbols": ["P", "P", "P", "P"], "cell": [[3.280529, 0.0, 0.0], [0.0, 4.582374, 0.0], [0.0, 0.0, 16.082284]], "positions": [[0.0, 0.414175, 9.082284], [1.640265, 1.877012, 9.082284], [1.640265, 2.705361, 7.0], [0.0, 4.168199, 7.0]]}}, "second": {"name": "TeO2", "formula": "TeO2", "structure_type": "as in tellurite", "edges_against_the_facing_vacuum_eV": {"r2SCAN": {"valence": -6.157, "conduction": -3.107}, "HSE06": {"valence": -6.6, "conduction": -2.851}, "HSE06_with_spin_orbit_shift": {"valence": -6.601, "conduction": -2.936}}, "edges_in_this_cell's_zone": ["Γ", "Γ"], "gap_eV": 3.665, "least_direct_gap_eV": 3.665, "vacuum_rise_from_far_to_facing_side_eV": -0.0, "before_relaxing": {"symbols": ["Te", "Te", "O", "O", "O", "O", "O", "O", "Te", "Te", "O", "O"], "cell": [[5.464, 0.0, 0.0], [0.0, 5.607, 0.0], [0.0, 0.0, 18.18818]], "positions": [[5.324668, 4.923507, 10.516627], [0.139332, 0.683493, 7.671553], [4.715432, 4.608954, 8.769145], [4.250992, 3.285702, 11.18818], [0.748568, 0.998046, 9.419035], [3.945008, 0.482202, 11.18818], [1.518992, 5.124798, 7.0], [1.213008, 2.321298, 7.0], [2.871332, 2.120007, 10.516627], [2.592668, 3.486993, 7.671553], [1.983432, 3.801546, 9.419035], [3.480568, 1.805454, 8.769145]]}, "relaxed": {"symbols": ["Te", "Te", "O", "O", "O", "O", "O", "O", "Te", "Te", "O", "O"], "cell": [[5.192909, 0.0, 0.0], [0.0, 5.571095, 0.0], [0.0, 0.0, 17.974703]], "positions": [[5.083525, 4.874988, 10.424034], [0.109384, 0.696107, 7.550669], [4.474066, 4.613458, 8.643875], [4.180796, 3.175455, 10.974703], [0.718843, 0.957636, 9.330829], [3.608567, 0.389907, 10.974703], [1.584341, 5.181187, 7.0], [1.012113, 2.39564, 7.0], [2.705839, 2.08944, 10.424034], [2.48707, 3.481654, 7.550669], [1.877612, 3.743184, 9.330829], [3.315297, 1.827911, 8.643875]]}}, "alignment": "type I, with both carriers lowest in phosphorene", "barriers_from_first_into_second_eV": {"electron": 0.873, "hole": 1.238}, "stack": {"principal_strains": [[0.006, -0.0243], [0.0262, -0.0059]], "spacing_A": 3.14, "rigid_binding_meV_per_A2": 16.71, "rise_of_second_sheet_by_the_dipole_eV": -0.079, "before_relaxing": {"symbols": ["P", "P", "P", "P", "P", "P", "P", "P", "P", "P", "P", "P", "P", "P", "P", "P", "P", "P", "P", "P", "P", "P", "P", "P", "P", "P", "P", "P", "P", "P", "P", "P", "P", "P", "P", "P", "P", "P", "P", "P", "Te", "Te", "O", "O", "O", "O", "O", "O", "Te", "Te", "O", "O", "Te", "Te", "O", "O", "O", "O", "O", "O", "Te", "Te", "O", "O", "Te", "Te", "O", "O", "O", "O", "O", "O", "Te", "Te", "O", "O", "Te", "Te", "O", "O", "O", "O", "O", "O", "Te", "Te", "O", "O", "Te", "Te", "O", "O", "O", "O", "O", "O", "Te", "Te", "O", "O"], "cell": [[7.811819, 0.0, 0.0], [2.683448, 18.889371, 0.0], [0.0, 0.0, 23.116987]], "positions": [[8.117295, 16.658973, 9.082284], [7.637532, 14.508488, 9.082284], [8.105368, 13.825568, 7.0], [2.425677, 13.56402, 7.0], [5.505404, 14.770036, 9.082284], [5.025641, 12.619551, 9.082284], [5.493477, 11.936631, 7.0], [7.625606, 11.675083, 7.0], [8.093442, 10.992162, 9.082284], [7.613679, 8.841677, 9.082284], [8.081515, 8.158756, 7.0], [2.401825, 7.897209, 7.0], [2.893514, 12.881099, 9.082284], [2.413751, 10.730614, 9.082284], [2.881587, 10.047694, 7.0], [5.013715, 9.786146, 7.0], [5.481552, 9.103224, 9.082284], [5.001789, 6.95274, 9.082284], [5.469625, 6.269819, 7.0], [7.601753, 6.008272, 7.0], [8.06959, 5.32535, 9.082284], [7.589827, 3.174866, 9.082284], [8.057663, 2.491945, 7.0], [2.377972, 2.230398, 7.0], [2.869661, 7.214287, 9.082284], [2.389898, 5.063803, 9.082284], [2.857734, 4.380882, 7.0], [4.989863, 4.119335, 7.0], [5.457699, 3.436413, 9.082284], [4.977936, 1.285929, 9.082284], [5.445772, 0.603008, 7.0], [7.577901, 0.341461, 7.0], [2.845809, 1.547476, 9.082284], [5.049494, 18.286362, 9.082284], [5.51733, 17.603442, 7.0], [7.649458, 17.341894, 7.0], [2.917366, 18.54791, 9.082284], [2.437603, 16.397425, 9.082284], [2.905439, 15.714505, 7.0], [5.037568, 15.452957, 7.0], [7.191367, 8.27737, 12.692953], [7.585317, 14.729874, 15.566318], [7.426248, 8.898104, 14.473112], [6.561731, 10.0866, 12.142284], [7.350436, 14.109141, 13.786158], [4.889997, 12.391837, 12.142284], [2.074868, 10.615409, 16.116987], [8.214953, 12.920645, 16.116987], [6.792625, 11.896089, 12.692953], [7.984058, 11.111156, 15.566318], [8.608612, 11.377192, 13.786158], [6.168072, 11.630053, 14.473112], [3.52995, 4.499496, 12.692953], [3.9239, 10.952, 15.566318], [3.764831, 5.12023, 14.473112], [2.900314, 6.308725, 12.142284], [3.689019, 10.331267, 13.786158], [9.040399, 8.613963, 12.142284], [6.22527, 6.837535, 16.116987], [4.553536, 9.142771, 16.116987], [3.131208, 8.118215, 12.692953], [4.322641, 7.333282, 15.566318], [4.947195, 7.599318, 13.786158], [2.506655, 7.852179, 14.473112], [7.680352, 0.721622, 12.692953], [8.074302, 7.174126, 15.566318], [7.915233, 1.342356, 14.473112], [7.050716, 2.530851, 12.142284], [7.83942, 6.553393, 13.786158], [5.378982, 4.836089, 12.142284], [2.563853, 3.059661, 16.116987], [8.703938, 5.364897, 16.116987], [7.28161, 4.340341, 12.692953], [8.473043, 3.555408, 15.566318], [1.285778, 3.821444, 13.786158], [6.657057, 4.074305, 14.473112], [6.702383, 15.833118, 12.692953], [4.412885, 3.396252, 15.566318], [6.937263, 16.453853, 14.473112], [6.072746, 17.642348, 12.142284], [4.178003, 2.775519, 13.786158], [1.717564, 1.058215, 12.142284], [9.397703, 18.171157, 16.116987], [5.042521, 1.587023, 16.116987], [3.620193, 0.562467, 12.692953], [7.495074, 18.666904, 15.566318], [8.119627, 18.93294, 13.786158], [2.99564, 0.296431, 14.473112], [3.040965, 12.055244, 12.692953], [3.434915, 18.507748, 15.566318], [3.275846, 12.675978, 14.473112], [2.411329, 13.864474, 12.142284], [3.200034, 17.887015, 13.786158], [8.551414, 16.169711, 12.142284], [5.736286, 14.393283, 16.116987], [4.064552, 16.698519, 16.116987], [2.642223, 15.673963, 12.692953], [3.833657, 14.88903, 15.566318], [4.45821, 15.155066, 13.786158], [9.82949, 15.407927, 14.473112]]}, "relaxed": {"symbols": ["P", "P", "P", "P", "P", "P", "P", "P", "P", "P", "P", "P", "P", "P", "P", "P", "P", "P", "P", "P", "P", "P", "P", "P", "P", "P", "P", "P", "P", "P", "P", "P", "P", "P", "P", "P", "P", "P", "P", "P", "Te", "Te", "O", "O", "O", "O", "O", "O", "Te", "Te", "O", "O", "Te", "Te", "O", "O", "O", "O", "O", "O", "Te", "Te", "O", "O", "Te", "Te", "O", "O", "O", "O", "O", "O", "Te", "Te", "O", "O", "Te", "Te", "O", "O", "O", "O", "O", "O", "Te", "Te", "O", "O", "Te", "Te", "O", "O", "O", "O", "O", "O", "Te", "Te", "O", "O"], "cell": [[7.811819, 0.0, 0.0], [2.683448, 18.889371, 0.0], [0.0, 0.0, 23.207777]], "positions": [[8.090156, 16.66346, 9.106402], [7.655382, 14.513901, 9.116376], [8.090336, 13.818764, 7.024437], [2.441122, 13.568744, 7.00837], [5.488755, 14.762728, 9.112342], [5.05216, 12.616284, 9.089191], [5.481428, 11.934972, 7.0], [7.644787, 11.677284, 7.024437], [8.080647, 10.990207, 9.121847], [7.619322, 8.847781, 9.110696], [8.065665, 8.160924, 7.017735], [2.416035, 7.894815, 7.0129], [2.885029, 12.868632, 9.092472], [2.43357, 10.727966, 9.108483], [2.865284, 10.035541, 7.018305], [5.028773, 9.793464, 7.015496], [5.454509, 9.103531, 9.106956], [5.017526, 6.958801, 9.11235], [5.452326, 6.260069, 7.023701], [7.616128, 6.020283, 7.021211], [8.054421, 5.322177, 9.109514], [7.612318, 3.177568, 9.096953], [8.044405, 2.488251, 7.006049], [2.397092, 2.238911, 7.010973], [2.852301, 7.218073, 9.106462], [2.407365, 5.070463, 9.112911], [2.843533, 4.382265, 7.019923], [5.006215, 4.119131, 7.01854], [5.442736, 3.423889, 9.109346], [4.993697, 1.282418, 9.108256], [5.430382, 0.590527, 7.01953], [7.593149, 0.349004, 7.021591], [2.829474, 1.550154, 9.103369], [5.068487, 18.292927, 9.105893], [5.501291, 17.603952, 7.011526], [7.664704, 17.337493, 7.009029], [2.905203, 18.543411, 9.109675], [2.444211, 16.402689, 9.109692], [2.886894, 15.708714, 7.021808], [5.050994, 15.463728, 7.023952], [7.229327, 8.272987, 12.76458], [7.548441, 14.727447, 15.665383], [7.41396, 8.899427, 14.547893], [6.578497, 10.087979, 12.223784], [7.363162, 14.103814, 13.880346], [4.877588, 12.391604, 12.268469], [2.078982, 10.622655, 16.179916], [8.199646, 12.91667, 16.206932], [6.772165, 11.906569, 12.7948], [8.004872, 11.10455, 15.626306], [8.587327, 11.390111, 13.843248], [6.194753, 11.617774, 14.578592], [3.570328, 4.495153, 12.763295], [3.886373, 10.948795, 15.665092], [3.751888, 5.12172, 14.547924], [2.912017, 6.308652, 12.227945], [3.6997, 10.326357, 13.879197], [1.228025, 8.615417, 12.260364], [6.231323, 6.846141, 16.178907], [4.536861, 9.139297, 16.207224], [3.111469, 8.131373, 12.796266], [4.344939, 7.325938, 15.625042], [4.927691, 7.612001, 13.843708], [2.533713, 7.841755, 14.580075], [7.706825, 0.719157, 12.766328], [8.03846, 7.171509, 15.663164], [7.904852, 1.345321, 14.551266], [7.047463, 2.532559, 12.238069], [7.854337, 6.546518, 13.87782], [5.379269, 4.839682, 12.265698], [2.568469, 3.067929, 16.181048], [0.876168, 5.362611, 16.207542], [7.262432, 4.351549, 12.810282], [0.68437, 3.546332, 15.632293], [1.262525, 3.829864, 13.848268], [6.681318, 4.063836, 14.591784], [6.738294, 15.831987, 12.770928], [4.375587, 3.396289, 15.664254], [6.929476, 16.456434, 14.554531], [6.088728, 17.642456, 12.237554], [4.190617, 2.767576, 13.881408], [1.705364, 1.041627, 12.252347], [9.402411, 18.180086, 16.179953], [5.026257, 1.586277, 16.207777], [3.59954, 0.569992, 12.809156], [7.519185, 18.660035, 15.634115], [5.411336, 0.055017, 13.849067], [3.017214, 0.285303, 14.589713], [3.066236, 12.057082, 12.776829], [3.399031, 18.509115, 15.663392], [3.260262, 12.678626, 14.560032], [2.423708, 13.871566, 12.238578], [3.21187, 17.880938, 13.881767], [8.550447, 16.162806, 12.257906], [5.741605, 14.399775, 16.18075], [4.049747, 16.698739, 16.207082], [2.628677, 15.685906, 12.805183], [3.85487, 14.884249, 15.631685], [4.440239, 15.164889, 13.849256], [9.856387, 15.397456, 14.588466]]}}, "run_times": ["r²SCAN+rVV10 relaxation of a free sheet in VASP, on 10×7 k-points (4 atoms): 327 s on 16 vCPUs (Intel Xeon).", "r²SCAN and HSE06 bands of a free sheet in VASP, on 14×10 k-points (4 atoms): 232 s on 16 vCPUs (AMD EPYC).", "r²SCAN bands of a free sheet with spin–orbit coupling in VASP, on 42×30 k-points (4 atoms): 852 s on 16 vCPUs (AMD EPYC).", "r²SCAN+rVV10 relaxation of a free sheet in VASP, on 6×6 k-points (12 atoms): 1,991 s on 16 vCPUs (AMD EPYC).", "r²SCAN and HSE06 bands of a free sheet in VASP, on 10×8 k-points (12 atoms): 600 s on 60 vCPUs (AMD EPYC).", "r²SCAN bands of a free sheet with spin–orbit coupling in VASP, on 10×8 k-points (12 atoms): 339 s on 60 vCPUs (AMD EPYC).", "r²SCAN+rVV10 search for the stack's spacing in VASP, on 3×2 k-points (100 atoms): 1,644 s on 60 vCPUs (AMD EPYC).", "r²SCAN+rVV10 relaxation of the stack in VASP, on 3×2 k-points, 2 runs (100 atoms): 882 to 3,306 s each on 60 vCPUs (AMD EPYC).", "r²SCAN+rVV10 energy and dipole of the stack in VASP, on 3×2 k-points (100 atoms): 701 s on 60 vCPUs (AMD EPYC).", "r²SCAN+rVV10 energy and dipole of the stack's lower sheet in VASP, on 3×2 k-points (40 atoms): 1,349 s on 60 vCPUs (AMD EPYC).", "r²SCAN+rVV10 energy and dipole of the stack's upper sheet in VASP, on 3×2 k-points (60 atoms): 517 s on 60 vCPUs (AMD EPYC)."]}